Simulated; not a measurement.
{"formula": "Ba3Y2O6", "space_group": "I4/mmm", "property": "point defect", "of": {"defect": "Zr on Y's site"}, "method": {"name": "DD-RSH-CAM supercell at one k-point, with the atoms held where r²SCAN left them after a search in PBEsol, and corrected for its size", "program": "VASP 6.6.1, with our DFT code for the band gap and the permittivities, and pydefect 0.10.1 for the correction", "known_error": "Seventeen donors' levels were 0.19 eV from measured ones on average, but the six deeper than 0.1 eV were 0.4 off and the worst 1.7."}, "notes": ["Charges from +1 to −1 were calculated, in a supercell of 55 atoms whose images lie 9.8 Å apart. There, at one mean-value k-point, away from Γ, VASP relaxed eleven defect structures with PBEsol, and then, with r²SCAN, the best at each charge that the defect held. A relaxation stops, often at its first step in the second functional, once it is predicted to gain under 4 meV more in the first or 8 meV in the second, and that gain is counted. One that runs out of steps may have up to 50 meV left. The size correction (after Kumagai and Oba) uses a static permittivity of 21 to 59 by axis.", "VASP then ran DD-RSH-CAM on three of the defect's structures and on the perfect cell, with the atoms held. Those are the states that were stable in r²SCAN or might become so, with any other spin that lay lowest in PBEsol but that neither of the two could hold, and the hybrid hasn't tested any other charge. The valence-band top is the perfect cell's highest level, moved by r²SCAN's step from its k-point to the true top, and the gap of 5.3 eV is DD-RSH-CAM's by our DFT code. DD-RSH-CAM's share of exact exchange falls from 100% at short range to 26% at long range, which is the inverse of the crystal's electronic permittivity, and is half way between at 0.4 Å.", "The remaining notes are on the crystal's structure and ground state.", "The gap in r²SCAN is typically 20 to 30% too narrow, by our tests."], "caution": "Some of these results are doubtful; see the notes after them.", "values": {"stable_charges": null, "transition_levels": null}, "structure": {"cell": {"a": 4.374, "c": 21.475}, "sites": [["Ba", "2a", 0, 0, 0], ["Ba", "4e", 0, 0, 0.1828], ["Y", "4e", 0, 0, 0.3987], ["O", "4e", 0, 0, 0.3001], ["O", "8g", 0, 0.5, 0.0826]], "relaxed_in": "r²SCAN", "starting_structure": "a calculated one from the Materials Project"}, "ground_state": {"method": "r²SCAN", "program": "our DFT code", "energy_above_hull_meV_per_atom": 48, "magnetic_order": "none"}, "notes_on_the_results": {"notes": ["Its levels in DD-RSH-CAM aren't settled, since at a charge of −1 a carrier has a wide orbital, which in so small a cell gains up to 0.5 eV too much by exchange with itself.", "Counting from the valence-band top, the study from r²SCAN's energies, in HSE06's gap of 4.0 eV, has (+1/0) at 3.48 eV. That puts (+1/0) 0.51 eV below HSE06's conduction-band bottom.", "These further numbers aren't settled. By DD-RSH-CAM's own states, at +1, 0 and −1, (+1/0) lies 0.98 eV below the conduction-band bottom, and (0/−1) lies 0.44 eV below the conduction-band bottom. The energy of so spread an electron depends on the cell. At its one k-point, the perfect crystal's lowest empty level lies 0.18 eV above the conduction-band bottom, and the electron gains up to 0.46 eV by exchange with itself.", "The remaining notes are on the crystal's structure and ground state.", "Learned potentials relaxed some other structures of this formula and put them higher, and DFT didn't calculate them, so one may still be lower."]}, "run_times": {"this_property": ["Our DFT code, r²SCAN DFPT permittivity and Born charges with their ground state (11 atoms, 72 k-points, further k-points of its own for the field's response): 8 s on 16 vCPUs (AMD EPYC).", "Our DFT code, RPA@r²SCAN dielectric matrix at one q-point with its ground state (11 atoms, 9 k-points, 857 empty bands, 150 eV screening cutoff): 18 s on 16 vCPUs (AMD EPYC).", "Our DFT code, DD-RSH-CAM single point (11 atoms, 64 k-points): 17 min on 16 vCPUs (AMD EPYC).", "Our DFT code, r²SCAN single point (11 atoms, 64 k-points): 3 s on 4 vCPUs (AMD EPYC 9R45).", "Our DFT code, HSE06 single point (11 atoms, 64 k-points): 11 min on 16 vCPUs (AMD EPYC).", "Our DFT code, r²SCAN single point with band energies (11 atoms, 147 k-points, bands at 4 k-points): 9 s on 4 vCPUs (AMD EPYC).", "Our DFT code, r²SCAN DFPT Γ-point phonons, permittivity and Born charges with their ground state (11 atoms, 72 k-points, further k-points of its own for the field's response): 20 s on 16 vCPUs (AMD EPYC).", "pydefect, finite-size charge corrections, 16 runs: 2 to 3 s each on 4 vCPUs (AMD EPYC), summing to 42 s.", "Its runs, timed or not, include those on the perfect crystal, and the semilocal search for the defect's structures."]}}